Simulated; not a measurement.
{"formula": "ZrSe3", "space_group": "Cmcm", "property": "phonon spectrum", "method": {"name": "harmonic phonons by finite displacements in r²SCAN+rVV10", "program": "Our DFT code for the forces and phonopy 4.13 for the interpolation, with our own scripts for the force constants and sums", "known_error": "In our tests of r²SCAN, 11 of 136 crystals with a measured structure had an imaginary mode, and in 7 crystals whose lowest mode was at 20i to 73i cm⁻¹, VASP's lay within 9 cm⁻¹ of it."}, "notes": ["The force constants are from frozen waves at 6 distinct wavevectors, on a superlattice that is at least 7 Å across.", "The LO–TO splitting is from Born charges and ε∞ found by perturbation theory in our DFT code with r²SCAN.", "The optical frequencies at Γ are without the shift of the longitudinal modes.", "The zone's boundary is listed only where a wave doubles the cell.", "The dispersion's lines are in the reciprocal axes of the conventional cell, and run from Γ up to the wave that doubles the primitive cell. A point with * is interpolated, which is least sure for the lowest branches, and can make a real mode imaginary. At ζ = 0 the longitudinal modes have their shift for that direction. On a superlattice under 10 Å across, a low mode with * can be off by half or more, as one was in our test of HfVGe.", "A negative frequency is an imaginary one.", "Wavevectors q are in the reciprocal axes of the conventional cell. After ≡ comes the shortest equivalent one."], "caution": "Some of these results are doubtful; see the notes after them.", "structure": {"cell": {"a": 5.436, "b": 19.131, "c": 3.763}, "sites": [["Zr", "4c", 0, 0.173, 0.25], ["Se", "4c", 0, 0.7232, 0.25], ["Se", "8g", 0.2162, 0.9121, 0.25]], "relaxed_in": "r²SCAN+rVV10", "starting_structure": "a calculated one from the Alexandria database"}, "values": {"has_imaginary_modes": true, "most_imaginary_frequency_cm-1": -14, "most_imaginary_at": "q = (1, 0, 0) ≡ (0, 1, 0)", "highest_frequency_cm-1": 315, "optical_frequencies_at_gamma_cm-1": [34, 65, 67, 70, 70, 72, 106, 128, 135, 138, 172, 176, 177, 185, 188, 210, 223, 228, 249, 297, 301], "highest_longitudinal_frequency_at_gamma_cm-1": 303, "frequencies_at_zone_boundary_cm-1": {"q = (1, 0, 0) ≡ (0, 1, 0)": [-14, 20, 35, 42, 49, 64, 65, 75, 82, 96, 129, 134, 134, 176, 176, 178, 184, 189, 212, 221, 227, 254, 299, 305], "q = (0, 0, 1/2)": [41, 41, 88, 88, 92, 92, 116, 116, 132, 132, 148, 148, 166, 166, 174, 174, 202, 202, 202, 202, 236, 236, 293, 293], "q = (1, 0, 1/2) ≡ (0, 1, 1/2)": [42, 42, 90, 90, 93, 93, 114, 114, 129, 129, 150, 150, 166, 166, 174, 174, 202, 202, 202, 202, 236, 236, 293, 293], "q = (1/2, 1/2, 0)": [47, 53, 54, 65, 84, 86, 90, 98, 101, 101, 130, 130, 156, 156, 179, 180, 187, 188, 220, 221, 242, 242, 310, 315], "q = (1/2, 1/2, 1/2)": [86, 86, 102, 102, 106, 106, 112, 112, 137, 137, 157, 157, 164, 164, 180, 180, 198, 198, 206, 206, 240, 240, 307, 307]}, "dispersion_cm-1": {"(ζ, 0, 0)": {"ζ = 0": [0, 0, 0, 34, 65, 67, 70, 70, 72, 106, 128, 135, 142, 172, 176, 177, 185, 188, 210, 228, 233, 249, 297, 301], "ζ = 1/4*": [25, 26, 59, 62, 67, 77, 82, 83, 83, 102, 128, 133, 146, 167, 178, 184, 186, 188, 208, 227, 236, 248, 303, 308], "ζ = 1/2*": [47, 53, 54, 65, 84, 86, 90, 99, 100, 102, 130, 130, 156, 157, 179, 180, 187, 188, 219, 221, 241, 243, 309, 315], "ζ = 3/4*": [34, 43, 56, 56, 65, 77, 78, 83, 93, 93, 129, 133, 142, 169, 177, 185, 185, 189, 211, 224, 233, 250, 303, 309], "ζ = 1": [-14, 20, 35, 42, 49, 64, 65, 75, 82, 96, 129, 134, 134, 176, 176, 178, 184, 189, 212, 221, 227, 254, 299, 305]}, "(0, ζ, 0)": {"ζ = 0": [0, 0, 0, 34, 65, 67, 70, 70, 72, 106, 128, 135, 138, 172, 176, 177, 185, 188, 210, 223, 228, 252, 301, 303], "ζ = 1/4*": [-5, 7, 12, 35, 61, 67, 69, 72, 73, 105, 128, 135, 137, 173, 176, 177, 185, 188, 210, 223, 228, 253, 301, 304], "ζ = 1/2*": [-10, 14, 24, 37, 56, 65, 67, 74, 78, 101, 129, 134, 136, 174, 177, 177, 184, 189, 211, 222, 227, 253, 300, 304], "ζ = 3/4*": [-13, 19, 32, 40, 51, 64, 66, 74, 81, 98, 129, 134, 134, 175, 176, 177, 184, 189, 212, 221, 227, 254, 299, 305], "ζ = 1": [-14, 20, 35, 42, 49, 64, 65, 75, 82, 96, 129, 134, 134, 176, 176, 178, 184, 189, 212, 221, 227, 254, 299, 305]}, "(0, 0, ζ)": {"ζ = 0": [0, 0, 0, 34, 65, 67, 70, 70, 72, 106, 128, 135, 138, 172, 176, 177, 185, 210, 223, 228, 244, 249, 297, 301], "ζ = 1/8*": [15, 24, 33, 57, 60, 64, 85, 86, 91, 101, 136, 137, 140, 171, 173, 176, 197, 209, 220, 222, 245, 247, 295, 299], "ζ = 1/4*": [34, 43, 50, 56, 74, 92, 107, 108, 110, 113, 144, 145, 146, 164, 172, 174, 206, 210, 211, 212, 236, 247, 292, 295], "ζ = 3/8*": [36, 47, 74, 76, 89, 90, 111, 126, 127, 127, 148, 154, 154, 161, 173, 175, 203, 204, 204, 208, 234, 241, 291, 294], "ζ = 1/2": [41, 41, 88, 88, 92, 92, 116, 116, 132, 132, 148, 148, 166, 166, 174, 174, 202, 202, 202, 202, 236, 236, 293, 293]}}, "density_of_states": {"bin_width_cm-1": 20, "percent_of_modes": [0, 2, 5, 8, 13, 8, 9, 7, 13, 4, 12, 7, 2, 0, 3, 5], "percent_imaginary": "<0.1"}, "mean_frequency_cm-1": null, "zero_point_energy_meV_per_atom": null, "vibrational_entropy_J_per_K_mol_atoms": null, "isochoric_heat_capacity_J_per_K_mol_atoms": null}, "measured": ["Measured on ZrSe3 (phase not stated): highest zone-centre phonon 302 cm⁻¹ (Ag diatomic Se-Se stretch, Raman).", "Measured on ZrSe3 (P21/m): highest zone-centre phonon 302 cm⁻¹ (298 K, Ag mode, Raman)."], "ground_state": {"method": "r²SCAN+rVV10", "program": "our DFT code", "energy_above_hull_meV_per_atom": 6, "magnetic_order": "none"}, "notes_on_the_results": {"notes": ["There are imaginary modes at 1 of the 6 wavevectors that were calculated. The lowest calculated mode is 14i cm⁻¹ at the zone-boundary point q = (1, 0, 0) ≡ (0, 1, 0). It has 73% of its kinetic energy on Se and 27% on Zr, and moves the atoms mostly along a. So the crystal would probably distort at 0 K, unless zero-point motion prevents it. Heat can make such a structure stable, which harmonic phonons can't show.", "The sums over the modes don't count as values, since they need every mode to be real. With every imaginary mode taken as a real one of the same size, the sums over the zone give a mean frequency of 155 cm⁻¹, a zero-point energy of 28.9 meV per atom, and at 298 K an entropy of 36.0 and a heat capacity of 23.6 J/(K·mol of atoms). The lowest gap in the spectrum runs from 254 to 291 cm⁻¹.", "The remaining notes are on the crystal's structure and ground state.", "The crystal lies 6 meV per atom above another structure of this formula, a measured one (COD 1538873) in space group P2_1/m.", "At its size, the gap in r²SCAN+rVV10 is typically 20 to 40% too narrow, by our tests, and can be under half the real one."]}, "run_times": {"this_property": ["Our DFT code, r²SCAN+rVV10 single point (8 atoms, 320 k-points): 27 s on 4 vCPUs (AMD EPYC).", "Our DFT code, r²SCAN+rVV10 single point, 34 runs: from 18 s (8 atoms, 320 k-points) to 59 s (16 atoms, 160 k-points) on 16 vCPUs (AMD EPYC), summing to 24 min.", "Our DFT code, r²SCAN DFPT permittivity and Born charges with their ground state (8 atoms, 120 k-points, 576-point k-mesh for the density and further k-points of its own for the field's response): 2.0 min on 16 vCPUs (AMD EPYC).", "phonopy, phonon spectrum and thermal properties from given force constants (8 atoms): 2 s on 4 vCPUs (Intel Xeon).", "phonopy, phonon density of states from given force constants (8 atoms): 2 s on 4 vCPUs (Intel Xeon).", "phonopy, phonon dispersion from given force constants (8 atoms): 1 s on 4 vCPUs (Intel Xeon).", "Together these used 7.0 vCPU-hours."]}}